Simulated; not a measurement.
{"formula": "K2NiCl6", "space_group": "Fm-3m", "property": "relaxed structure and formation energy", "method": {"name": "r²SCAN+U+rVV10 (U = 2.4 eV on Ni)", "program": "dft", "known_error": "On oxides and halides with a U in our tests, it missed measured formation enthalpies by 0.03 eV per atom and volumes by 2% on average. Its competing phases and elements may have used any of our builds. Put on one zero, their energies agreed within 0.13 meV per atom in nine of ten, but about one magnetic run in fifty ended in another state."}, "notes": ["A learned potential took the relaxation's first steps, and DFT finished it. No distortion of lower symmetry was looked for, except any that an order of spins or orbitals brings, so the crystal may be unstable against one.", "The hull is built from a list of measured and predicted phases of these elements, in the same method. Most of those were relaxed by a learned potential and then loosely by DFT, which in a few left the potential's cell as it was.", "The energies of the metals with a U, and of O₂, F₂ and Cl₂, each have a shift that is fitted to measured formation enthalpies.", "The formation energy is relative to bcc K, Ni's fitted energy and Cl₂'s fitted energy.", "Our list of phases has no other structure of this formula, so none was compared.", "In a compound of low-spin Fe, Co or Ni without moments, the gap in r²SCAN+U+rVV10 can be too wide as well as too narrow."], "structure": {"cell": {"a": 9.455}, "sites": [["K", "8c", 0.25, 0.25, 0.25], ["Ni", "4a", 0, 0, 0], ["Cl", "24e", 0.2354, 0, 0]], "relaxed_in": "r²SCAN+U+rVV10 (U = 2.4 eV on Ni)", "before_relaxation": {"source": "a calculated one from the Alexandria database", "space_group": "Fm-3m", "cell": {"a": 9.775}, "sites": [["K", "8c", 0.25, 0.25, 0.25], ["Ni", "4a", 0, 0, 0], ["Cl", "24e", 0.2297, 0, 0]]}}, "values": {"formation_energy_eV_per_atom": -1.311, "energy_above_hull_meV_per_atom": 72, "band_gap_eV": 0.55, "gap_is_direct": false, "least_direct_gap_eV": 0.58, "density_g_per_cm3": 2.75, "volume_Å3_per_atom": 23.48, "magnetic_order": "none", "dimensions_of_bonding": 3, "is_polar": false, "nearest_neighbours_Å": {"Ni–Cl": 2.23, "K–Cl": 3.35}, "neighbours": {"K": "12 Cl at 3.35 Å [KCl₁₂ cuboctahedron]", "Ni": "6 Cl at 2.23 Å [NiCl₆ octahedron]", "Cl": "1 Ni at 2.23 Å and 4 K at 3.35 Å"}, "lowest_mixture_of_other_formulas": [{"formula": "KNiCl3", "space_group": "Pnma", "share_of_atoms": 0.556, "formation_energy_eV_per_atom": -1.532, "structure_is_by_analogy": true}, {"formula": "KCl3", "space_group": "Pnma", "share_of_atoms": 0.444, "formation_energy_eV_per_atom": -1.197, "structure_is_from": "our own calculations"}], "energy_above_that_mixture_meV_per_atom": 72}, "notes_on_the_results": {"notes": ["With a gap as narrow as this crystal's, r²SCAN+U+rVV10 can put the wrong valley lowest, as it does in Ge.", "The KNiCl₃ in the mixture lies 2 meV per atom below a measured form, which is in space group P6_3cm (COD 2106118).", "The relaxed crystal is itself among the listed phases, one built by analogy with a form of K₂MnCl₆.", "No lower state came from starting with parallel spins.", "Occupations of the d shells' natural orbitals, out of 1 for each spin, with U = 2.4 eV on Ni: Ni, 1.00 × 3, 0.60 × 2 in both spins.", "The band gap is indirect, from Γ to X. The least direct gap lies at X."]}, "run_times": {"relaxation_and_ground_state": ["The learned potential PET-OMat, first guess at the structure, which DFT may not use (9 atoms): 13 s on 4 vCPUs (AMD EPYC).", "r²SCAN+U+rVV10 single point, 10 runs (9 atoms): from 5 s (4×4×4 k-mesh, light settings) to 41 s (4×4×4 k-mesh, spin-polarised) on 4 vCPUs, summing to 1.9 min.", "r²SCAN+U+rVV10 relaxation (9 atoms, 5×5×5 k-mesh, 5 steps): 12 s on 4 vCPUs (Intel Xeon).", "r²SCAN+U+rVV10 search for the lowest filling of the orbitals (9 atoms, 16 k-points, spin-polarised, light settings): 35 s on 4 vCPUs (AMD EPYC).", "r²SCAN+U+rVV10 single point with band energies, 2 runs (9 atoms, 6×6×6 k-mesh): 7 s (bands at 5 k-points) and 10 s (bands at 29 k-points) on 4 vCPUs (Intel Xeon).", "Together these used 13 vCPU-minutes."]}}